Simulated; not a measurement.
{"formula": "Ra2PoO", "space_group": "P4/nmm", "property": "refractive index and optical absorption", "method": {"name": "r²SCAN+rVV10 by independent particles, moved to HSE06's gap, without excitons, local fields, phonons or spin–orbit coupling", "program": "dft", "known_error": "In our tests on 54 crystals with direct gaps over 1.2 eV, it missed the refractive index measured below the gap by 3% on average, while Abbe numbers were about a quarter too high, and absorption near the edge was often only half the measured."}, "notes": ["If p, d or f levels of Po form a band edge, spin–orbit coupling mixes them, which can brighten a weak or forbidden transition, though not one that parity forbids.", "The onsets share the error of HSE06's gap. We have no test against measurement on compounds of Po or At, and in our tests on 56 of Tl, Pb or Bi, HSE06 without spin–orbit coupling missed the measured gap by 0.5 eV on average, and was usually too wide.", "The remaining notes are on the crystal's structure and ground state.", "Nearly all the compounds of Po and Ra from which the hull is built are copies of like elements' compounds, so a missing competing phase is likelier than usual.", "Without spin–orbit coupling, the gap in r²SCAN+rVV10 of a compound of Pb, Bi or Po can be far wider than the real one, as it is in PbTe and Bi₂Te₃.", "With spin–orbit coupling a gap in r²SCAN+rVV10 is usually too narrow, so it needn't be nearer the real one than the gap without."], "caution": "Some of these results are doubtful; see the notes after them.", "structure": {"origin_choice": 2, "cell": {"a": 5.239, "c": 10.386}, "sites": [["Ra", "2a", 0.75, 0.25, 0], ["Ra", "2c", 0.25, 0.25, 0.3315], ["Po", "2c", 0.25, 0.25, 0.704], ["O", "2c", 0.25, 0.25, 0.0891]], "relaxed_in": "r²SCAN+rVV10", "starting_structure": "a guess, made by putting other elements into another crystal's structure, with its cell estimated from like compounds, by learned potentials and a fit to DFT's volumes"}, "values": {"refractive_index_at_long_wavelengths": 2.32, "electronic_permittivity": 5.37, "refractive_index_at_589_nm": 2.51, "refractive_index_at_589_nm_by_polarisation": {"across c": 2.55, "along c": 2.43}, "birefringence_at_long_wavelengths": 0.07, "birefringence_at_589_nm": 0.123, "abbe_number": null, "onset_of_direct_absorption_at_1_per_μm_eV": 2.61, "onset_above_band_gap_eV": 0.15, "onset_of_direct_absorption_at_10_per_μm_eV": 3.19, "direct_absorption_at_589_nm_per_μm": 0, "efficiency_of_an_ideal_solar_cell_0.5_μm_thick_by_direct_absorption_percent": 10.0}, "ground_state": {"method": "r²SCAN+rVV10", "program": "dft", "energy_above_hull_meV_per_atom": 0, "magnetic_order": "none"}, "notes_on_the_results": {"notes": ["Every transition is moved up by 0.36 eV, which makes the least direct gap 2.46 eV, as in HSE06. That is also its band gap.", "The transition across r²SCAN+rVV10's least direct gap, at Γ, is forbidden or nearly so: its Kane energy 2|p|²/m is under 0.01 eV. The first transition at that point whose mean Kane energy is 1 eV or more lies 0.14 eV higher.", "The polarisations' onsets lie close together: their spread, from where one reaches 1 per μm to where all do, is 0.01 eV.", "Up to 9 eV, the mean ε₂, smoothed by 0.1 eV, has a peak of 7.2 at 5.2 eV.", "The mean index rises by 0.2513 from 656 to 486 nm, for an Abbe number of 6.0, which doesn't count, since the crystal absorbs at or near those wavelengths.", "Sunlight (AM1.5G) offers 6.7 mA/cm² above the band gap of 2.46 eV, of which a film 500 nm thick on a mirror, with no reflection at its front, absorbs 5.1. With only the radiative loss of a perfect absorber with that gap, a film's efficiency would be 10.0%.", "Spin–orbit coupling, which is left out, narrows the least direct gap by 0.74 eV, and may move the onsets by as much. The absorption at 589 nm could then be much stronger. A solar cell's efficiency could be far from this one."]}, "run_times": {"this_property": ["HSE06 single point with band energies (8 atoms, 75 k-points, bands at 3 k-points): 34 s on 32 vCPUs (Intel Xeon).", "r²SCAN+rVV10 single point with independent-particle optics, 2 runs (8 atoms, 64 k-points): 36 s (1 k-point for the optics, 37 empty bands) and 7.4 min (69 empty bands, k·p interpolation between the k-points) on 4 vCPUs (Intel Xeon).", "Together these used 50 vCPU-minutes."]}}